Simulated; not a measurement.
{"formula": "La2AgGa", "space_group": "P4/mmm", "property": "magnetic ground state among collinear orders", "method": {"name": "r²SCAN", "program": "dft", "known_error": "On metals with no moment on V to Ni or in an f shell in our tests, it told rightly whether a magnet has a net moment or is an antiferromagnet in 4 of 7, gave moments to 7 of 18 that have no magnetic order, and made weak magnets' moments several times too large. Its competing phases and elements may have used any of our builds. Put on one zero, their energies agreed within 0.13 meV per atom in nine of ten, but about one magnetic run in fifty ended in another state."}, "notes": ["The moments are spins alone, and a site's is that within a sphere whose radius is about 0.4 of its atom's shortest bond.", "The polarisation is averaged over about 0.1 eV."], "caution": "Some of these results are doubtful; see the notes after them.", "structure": {"cell": {"a": 3.738, "c": 7.796}, "sites": [["La", "2g", 0, 0, 0.2585], ["Ag", "1c", 0.5, 0.5, 0], ["Ga", "1d", 0.5, 0.5, 0.5]], "relaxed_in": "r²SCAN", "starting_structure": "a calculated one from the Alexandria database"}, "values": {"magnetic_order": "ferromagnetic", "kind_of_order_is_decided_in_this_method": true, "net_moment_μB_per_formula_unit": 0.33, "magnetisation_T": 0.036, "site_moments_μB": {"La": 0.07}, "spin_polarisation_at_fermi_level_percent": 1, "list_of_orders": [{"order": "parallel spins", "energy_meV_per_magnetic_atom": 0}, {"order": "no moments", "energy_meV_per_magnetic_atom": 5.6}]}, "ground_state": {"method": "r²SCAN", "program": "dft", "energy_above_hull_meV_per_atom": 24}, "notes_on_the_results": {"notes": ["By their coarse meshes of k-points, the list's energies can be several meV off.", "DFT often gives a metal weak moments that the real one lacks, so this one's may not be real.", "This is the lowest state found from seven collinear starts. The list's distances and energies, per La, are from rougher runs with fewer k-points, on the structure relaxed from parallel spins. With the two compared states relaxed and with the full k-points, the best other state lies 4.7 meV per La higher."]}}